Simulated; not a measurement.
{"formula": "Sr2NdCu2GaO7", "space_group": "Ima2", "property": "effective masses", "method": {"name": "r²SCAN without spin–orbit coupling or phonons, as the bare bands' conductivity masses, averaged over each edge's carriers at 300 K", "program": "Our DFT code and BoltzTraP2 26.3.1", "known_error": "We have no test on magnets, whose masses depend strongly on the functional."}, "notes": ["A carrier's mass is the harmonic mean over directions.", "The distance to the next band is the least at one k-point, among the states within 0.1 eV of the edge.", "Real 4f levels, which are left out, can lie within the gap, and then take the place of a band edge.", "The moments are held in their order, which a real crystal may have lost at 300 K. Another order, even of nearly the same energy, can halve or double a heavy mass.", "Values are capped at 50 mₑ. A heavier mass is only rough, and the interpolation's noise can make it far too light.", "Coordinates of k are in the reciprocal axes of the conventional cell.", "The remaining notes are on the crystal's structure and ground state.", "Nd is calculated as trivalent, with its 4f electrons held in the core, so their moment and levels are left out. Its PAW file is pslibrary's, regenerated with an added f projector that was set by agreement with VASP.", "r²SCAN can choose the wrong magnetic order, or give one to a crystal that really has none."], "caution": "Some of these results are doubtful; see the notes after them.", "structure": {"cell": {"a": 23.022, "b": 5.535, "c": 5.424}, "sites": [["Sr", "8c", 0.1524, 0.0174, 0], ["Nd", "4a", 0, 0, 0.0033], ["Cu", "8c", 0.0756, 0.501, 0.0037], ["Ga", "4b", 0.25, 0.5705, 0.9637], ["O", "4b", 0.25, 0.6233, 0.6179], ["O", "8c", 0.0661, 0.2481, 0.2522], ["O", "8c", 0.0686, 0.7505, 0.7544], ["O", "8c", 0.1771, 0.046, 0.5275]], "relaxed_in": "r²SCAN", "starting_structure": "a calculated one from the Materials Project"}, "values": {"electron_mass_mₑ": 0.99, "electron_masses_by_direction_mₑ": {"along c": 0.66, "along b": 0.67, "along a": 38}, "electron_density_of_states_mass_mₑ": 2.0, "effective_density_of_conduction_states_at_300_K_per_cm3": 6.8e+19, "conduction_bottom_at": "zone-boundary point k = (0, 0.5, 0.5)", "distance_to_the_next_conduction_band_of_its_spin_eV": 0.0, "hole_mass_mₑ": 0.61, "hole_masses_by_direction_mₑ": {"along b": 0.34, "along c": 0.51, "along a": "over 50"}, "hole_density_of_states_mass_mₑ": 2.2, "effective_density_of_valence_states_at_300_K_per_cm3": 8.3e+19, "valence_top_at": "zone-boundary point k = (0.5, 0.5, 0)", "distance_to_the_next_valence_band_of_its_spin_eV": 0.0}, "ground_state": {"method": "r²SCAN", "program": "our DFT code", "energy_above_hull_meV_per_atom": 0, "magnetic_order_without_4f_moments": "antiferromagnetic"}, "notes_on_the_results": {"notes": ["Holes, whose edge lies at the zone-boundary point k = (0.5, 0.5, 0): 0.34 mₑ along b, 0.51 along c and over 930 along a, with a harmonic mean of 0.61. Their density-of-states mass, with all bands and valleys, is 2.23 mₑ. Two bands of one spin meet at the edge.", "The gap of these bands, 0.43 eV, is well under HSE06's, 2.70, but HSE06 can overstate the gaps of such compounds, so either may be the nearer.", "The remaining notes are on the crystal's structure and ground state.", "Without a U, the gap in r²SCAN of a compound with moments on an open d shell can be several times too narrow."]}, "run_times": {"this_property": ["Our DFT code, r²SCAN single point with band energies, 7 runs (26 atoms, 147 k-points, spin-polarised): from 57 s (bands at 1 k-point) to 4.0 min (bands at 320 k-points) on 16 vCPUs (AMD EPYC), summing to 21 min.", "BoltzTraP2, band interpolation and Boltzmann transport (26 atoms, 8 bands, 839 irreducible k-points): 26 s on 4 vCPUs (Intel Xeon).", "Together these used 5.6 vCPU-hours."]}}